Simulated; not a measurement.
{"formula": "Pb2HgO2(SO4)", "space_group": "P-1", "property": "Bader charges", "method": {"name": "r²SCAN+rVV10, with Bader's analysis of the density", "program": "our DFT code", "known_error": "In our tests on over 100 crystals, our DFT code's and VASP's mean charges of an element differed by 0.01 e in the median, and by about 0.3 e at most, in perchlorates, where our DFT code's match a calculation with all the electrons."}, "notes": ["Sites are numbered by element in the order of the structure's list, and are given only where an element's atoms differ by 0.05 e or more.", "A Bader charge is not an oxidation state: in a salt it's usually smaller, and in an alloy it also counts how the atoms share the space.", "Our own script averages the atoms' charges, and gives any maximum of the density on a bond between two like atoms of a non-metal or metalloid to those atoms.", "The values leave out spin–orbit coupling.", "The remaining notes are on the crystal's structure and ground state.", "The gap in r²SCAN+rVV10 is typically 20 to 30% too narrow, by our tests."], "caution": "The crystal's structure or ground state is in some doubt; see the notes after the results.", "values": {"mean_charges_e": {"Pb": 1.44, "Hg": 1.01, "S": 4.05, "O": -1.32}, "charges_of_unlike_sites_e": {"O1": -1.11, "O2": -1.43, "O3": -1.44, "O4": -1.42, "O5": -1.11, "O6": -1.42}, "mean_basin_volumes_Å3": {"Pb": 23.4, "Hg": 21.9, "S": 3.5, "O": 14.6}}, "structure": {"cell": {"a": 6.449, "b": 7.037, "c": 7.637, "alpha": 98.6, "beta": 91.23, "gamma": 110.35}, "sites": [["Pb", "2i", 0.1817, 0.2541, 0.4243], ["Pb", "2i", 0.208, 0.2635, 0.8937], ["Hg", "2i", 0.3207, 0.7905, 0.3424], ["S", "2i", 0.2992, 0.7433, 0.8259], ["O", "2i", 0.0631, 0.8902, 0.3571], ["O", "2i", 0.1332, 0.5532, 0.7224], ["O", "2i", 0.1914, 0.8966, 0.8754], ["O", "2i", 0.3783, 0.688, -0.0111], ["O", "2i", 0.417, 0.2991, 0.6636], ["O", "2i", 0.5121, 0.1718, 0.2808]], "relaxed_in": "r²SCAN+rVV10", "starting_structure": "a calculated one from the Open Quantum Materials Database"}, "ground_state": {"method": "r²SCAN+rVV10", "program": "our DFT code", "energy_above_hull_meV_per_atom": 0, "magnetic_order": "none"}, "notes_on_the_results": {"notes": ["The remaining notes are on the crystal's structure and ground state.", "The crystal's relaxation moved far from the starting structure."]}, "run_times": {"this_property": ["Our DFT code, r²SCAN+rVV10 single point with Bader charges (20 atoms, 144 k-points): 30 s on 16 vCPUs (Intel Xeon)."]}}